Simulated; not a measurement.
{"material": "amorphous Ga₅₀In₃₁W₁₉ oxide", "nominal_atomic_percent": {"Ga": 17.95, "In": 11.13, "O": 64.09, "W": 6.82}, "how_its_cells_were_made": "The learned potential PET-MAD-S 1.6 cooled 6 melts of about 102 atoms (starting temperature 3000 to 3500 K) at 67 to 77 K/ps, with its pressure corrected to DFT's, to 45% of their starting temperature, and then to 300 K in a few ps. VASP, in r²SCAN+rVV10 without spin, then relaxed each glass's atoms and volume at 0 K. Springs kept the hot anions from pairing. So fast a quench leaves more disorder than a real glass has, and the composition may really crystallise or unmix.", "cells": 5, "density": {"method": "The volume that VASP's r²SCAN+rVV10 gave after the learned potential's quench.", "known_error": "It was 4% from the measured density (root mean square) in 45 oxide glasses and dense films.", "g_per_cm3": 6.07}, "thermal_conductivity": {"method": "Calculated by the harmonic theory of Allen and Feldman, in r²SCAN+rVV10 without spin, by our plane-wave PAW DFT code. That relaxed each cell's atoms again at its volume, to 0.003 eV/Å, and found its force constants by perturbation theory, at 500 eV and Γ. They were interpolated to 4×4×4 wavevectors, with the long-ranged forces of the Born charges. A mode's diffusivity sums its couplings to the others by the heat flux, and we gave that sum's delta function a Gaussian's standard deviation of 1 meV, which is four spacings of the lower half of the modes. The modes have Bose–Einstein statistics, and the structure is frozen at every temperature. Anharmonicity, the long free paths of sound waves, any electrons' heat and a film's interfaces are left out.", "known_error": "It usually reads low, and it failed its check on films. For about 55 bulk oxide glasses at room temperature, it gave a median 0.8 of the measured value, and 0.65 to 1.1 for eight in ten. About a quarter of those were measured as diffusivities, which we multiplied by our own heat capacities. For 19 oxide and nitride films the median was 0.8 too, but that range was 0.5 to 1.6, and it predicted the changes between one laboratory's films no better than assuming none. In–Zn and In–Ga–Zn oxides read 0.45 to 0.75, and no oxide of Hf or Zr could be checked. Other temperatures are nearly unchecked, and the cold values can be much lower still, as Si₃N₄'s was at 100 K.", "numerical_tests": "In tests on three to fourteen oxide cells each, other k-points, a higher cutoff or HSE06 moved the value at 300 K by under 2%. Twice the atoms moved Al₂O₃'s by 2%, and SiO₂'s by −1 ± 8%. VASP's force constants, with our own sum, agreed within 3% in two cells.", "cautions": ["Some of these results are doubtful; see the notes after them."], "at_300_k_w_per_m_k": 0.689, "its_standard_error_over_the_cells": 0.02, "by_cell_at_300_k_w_per_m_k": {"1": 0.634, "2": 0.689, "3": 0.649, "4": 0.727, "5": 0.743}, "thermal_diffusivity_at_300_k_mm2_per_s": 0.292, "by_temperature_w_per_m_k": {"100 K": 0.401, "150 K": 0.519, "200 K": 0.597, "250 K": 0.65, "300 K": 0.689, "400 K": 0.737, "500 K": 0.765, "600 K": 0.781}, "notes_on_the_results": {"cautions": ["In cells 2 and 5, some interpolated modes away from Γ are imaginary, and are left out."]}}, "minimum_thermal_conductivity": {"method": "Cahill and Pohl's formula, for comparison, with the speeds of sound from Voigt's averages of VASP's r²SCAN+rVV10 elastic constants. For those a learned potential proposed how the ions follow a strain.", "known_error": "For about 75 oxides and nitrides, the value at 300 K was a median 1.0 times the measured one, and 0.7 to 1.6 for eight in ten. Such cells' Young's moduli average about a fifth under the measured ones, so the speeds are probably a tenth low.", "longitudinal_and_transverse_speeds_km_per_s": [4.57, 2.29], "at_300_k_w_per_m_k": 0.83, "at_high_temperature_w_per_m_k": 0.91}, "thermodynamics": {"method": "Our harmonic sums over the same r²SCAN+rVV10 modes of our DFT code, at constant volume.", "known_error": "They weren't checked against measurements. They leave out anharmonicity, expansion, the glass transition and the configurational entropy.", "heat_capacity_j_per_g_k": {"100 K": 0.174, "150 K": 0.251, "200 K": 0.31, "250 K": 0.354, "300 K": 0.388, "400 K": 0.432, "500 K": 0.458, "600 K": 0.474}, "vibrational_entropy_at_300_k_j_per_k_and_mole_of_atoms": 20.9, "zero_point_energy_mev_per_atom": 69.4}, "vibrations": {"method": "Our sums over the same harmonic r²SCAN+rVV10 modes and Allen–Feldman diffusivities of our DFT code, with the cells pooled. A participation ratio is 1 where all atoms share a mode's energy equally.", "known_error": "They weren't checked against measurements. In four cells of various glasses, VASP's wavenumbers agreed within about 5 cm⁻¹ (root mean square). So small a cell describes the lowest band poorly, and overstates a localised mode's participation ratio.", "columns": ["per cent of the modes", "their mean diffusivity in mm²/s", "per cent of the conductivity at 300 K", "their mean participation ratio at Γ", "per cent of the infrared intensity at Γ, by the Born charges of every cell"], "by_wavenumber_per_cm": {"0 to 100": [10.9, 0.505, 25.0, 0.26, 1.2], "100 to 200": [20.1, 0.373, 32.7, 0.37, 5.7], "200 to 300": [16.6, 0.28, 19.0, 0.39, 10.4], "300 to 400": [13.1, 0.2, 9.6, 0.32, 11.6], "400 to 500": [9.9, 0.139, 4.3, 0.19, 14.0], "500 to 600": [8.9, 0.166, 3.9, 0.15, 18.7], "600 to 700": [7.3, 0.18, 2.8, 0.13, 13.5], "700 to 800": [6.4, 0.141, 1.5, 0.11, 11.0], "800 to 900": [4.1, 0.183, 1.0, 0.09, 10.4], "900 to 1000": [2.5, 0.067, 0.2, 0.05, 3.3], "1000 to 1100": [0.3, 0.004, 0.0, 0.03, 0.2]}}, "dielectric_response": {"method": "Perturbation theory in r²SCAN+rVV10 by our DFT code, on a shifted 2×2×2 mesh, with the ions' part from the harmonic modes at Γ. One soft mode can dominate that part in a cell, so these are medians over every cell.", "known_error": "These weren't themselves checked against measurements. In 356 oxide cells both constants were a median 2% above those of a method in VASP, whose static constant erred by about 25% against measured oxides. That one was 1.6 to 1.8 times too high for five of nine films with much La or Zr, and only 0.4 to 0.6 of the four highest measured constants, those of Nb₂O₅, SrTa₂O₆, LaLuO₃ and a bismuth borate.", "electronic_dielectric_constant": 3.85, "static_dielectric_constant": 14.2, "mean_born_charges_e": {"Ga": 3.04, "In": 3.48, "O": -2.03, "W": 5.3}}, "notes_on_the_results": {"remarks": ["One melt gave no relaxation. The relaxation stalled."]}, "run_times": ["r²SCAN+rVV10 relaxation, perturbation theory with a field and Allen–Feldman sums in our DFT code, 5 runs (98 to 103 atoms): 489 to 815 s each on 16 vCPUs (AMD EPYC)."]}